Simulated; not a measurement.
{"material": "Ni(111) on AlF₃(01−12) (rhombohedral trifluoride structure)", "family": "metal films on oxides and halides", "design": {"metal": "Ni(111)", "substrate": "AlF3(01-12)"}, "interface": "Ni(111) on AlF₃(01−12) (rhombohedral trifluoride structure)", "metal_structure": "fcc", "model": "A clean film on a clean face, at 0 K. It is strained to a common cell with at least six of its atoms to a layer, and never to a smaller one or a multiple of that, even where the two lattices match, so it usually meets the face at many different sites. The work of adhesion is the work to part them, or twice the metal's surface energy if that is less. The contact angle follows from it by the Young–Dupré equation.", "method": "r²SCAN+rVV10 with PAW at 450 eV, in the DFT code. The learned potential PET-MAD searched for the face's reconstruction and the film's placing, and DFT relaxed the lowest that it found, with the ceramic's lower half held and the film's outer layers rigid. There is no dipole correction. Each material's crystal and surface energy, and an insulator's band edges, were calculated once beforehand, and aren't among this design's timed runs.", "check_against_measurements": {"summary": "The work of adhesion was compared with published wetting, mostly read at second hand (Harding 1970, Ogino 1973, Li 1992, Gladkikh 2015, and others). Nearly all is of liquid drops, whose works were divided by 0.78, the median ratio of the liquids' measured tensions to the calculated surface energies. On 46 pairs, changes were 0.73 J/m² off, against 0.84 for predicting none, but changes of substrate alone were no better than predicting none, and Fe, Co and Ni on silica came out about 1 J/m² too low. So the least change is supported only for a change of metal. A single contact angle, fitted to all pairs, does better, at 0.60. Pairs that reacted in the laboratory were left out, though some are allowed here, such as Ti on MgO. The angle was not scored, and the height and the barrier are unchecked. Three pairs that were found later, on Y₂O₃ and BaTiO₃, were missed by 0.4 to 0.6 J/m², and leave those figures nearly as they are. Only 16 of the listed crystals were compared, so the rest are unchecked, as are films of Sb, Bi and compounds.", "properties": {"work of adhesion": {"bar": "missed, with an error in a change of 0.73 J/m² where at most 0.45 was allowed, and 73% of signs right where 80% were needed", "least_change_taken_as_resolved": "0.8 J/m²"}}, "failed": {"a work of adhesion's change between two substrates": "an error in a change of 0.68 J/m², against a bar of 0.45 and 0.60 for predicting no change"}}, "warnings": ["This face is polar, so half of its outermost plane was moved to the slab's other side. A real one may be compensated otherwise.", "The pair was screened for reactions by a potential with no spin, which can miss this metal's."], "work_of_adhesion_J_per_m2": 0.45, "work_to_part_J_per_m2": 0.45, "work_to_part_before_sides_relax_J_per_m2": 0.52, "work_to_part_by_PET_MAD_J_per_m2": 0.3, "given_back_as_sides_relax_J_per_m2": {"film": 0.02, "ceramic": 0.06}, "contact_angle_degrees": 145, "metal_surface_energy_J_per_m2": 2.47, "ceramic_surface_energy_mean_of_both_faces_J_per_m2": 1.2, "first_layer_above_highest_ceramic_atom_angstrom": 2.06, "first_layer_to_nearest_ceramic_atom": {"Ni–F": {"least_angstrom": 2.05, "mean_angstrom": 2.87, "film_atoms": 14, "film_atoms_near_the_least": 3, "near_means_within_angstrom": 0.35}, "Ni–Al": {"least_angstrom": 3.66, "mean_angstrom": 4.02, "film_atoms": 14, "film_atoms_near_the_least": 6, "near_means_within_angstrom": 0.35}}, "in_the_top_angstrom_of_a_cell_of_the_bare_face": "1 F", "area_angstrom2": 72.1, "film_principal_strains": [0.0387, -0.0477], "angle_as_laid_between_film_shortest_in_plane_bond_and_face_shortest_repeat_degrees": 0.0, "k_mesh": [5, 2, 1], "electron_barrier_with_HSE06_edges_eV": 2.25, "ceramic_HSE06_gap_on_its_mesh_eV": 10.71, "barrier_range_over_the_middle_atoms_eV": 1.2, "barrier_definition": "The bulk's HSE06 conduction edge, lined up on the electrostatic potential at the slab's middle atoms, less the slab's r²SCAN+rVV10 Fermi level. The range is the span of those atoms' line-ups. That span is between single sites of a thin, relaxed slab, and isn't the mean's error. In 173 test designs the innermost atoms alone moved the mean by at most about 0.25 eV.", "bulk_HSE06_and_r2SCAN_edges_seconds_on_16_CPUs": 45, "crystals": ["AlF₃ is indexed in R-3c, with a = 4.802 Å, c = 12.491 Å, as DFT relaxed it. It started from the Crystallography Open Database's entry 1000467, which PET-MAD relaxed first."], "structure_relaxed_by_PET_MAD": {"cell_angstrom": [[4.802, 0.0, 0.0], [0.0, 15.007, 0.0], [0.0, 0.0, 29.414]], "elements": ["F", "F", "F", "F", "F", "F", "F", "F", "F", "Al", "Al", "Al", "Al", "Al", "Al", "F", "F", "F", "F", "F", "F", "F", "F", "F", "F", "F", "F", "F", "F", "F", "F", "F", "F", "Al", "Al", "Al", "Al", "Al", "Al", "F", "F", "F", "F", "F", "F", "F", "F", "F", "F", "F", "F", "F", "F", "F", "F", "F", "F", "Al", "Al", "Al", "Al", "Al", "Al", "F", "F", "F", "F", "F", "F", "F", "F", "F", "Ni", "Ni", "Ni", "Ni", "Ni", "Ni", "Ni", "Ni", "Ni", "Ni", "Ni", "Ni", "Ni", "Ni", "Ni", "Ni", "Ni", "Ni", "Ni", "Ni", "Ni", "Ni", "Ni", "Ni", "Ni", "Ni", "Ni", "Ni", "Ni", "Ni", "Ni", "Ni", "Ni", "Ni", "Ni", "Ni", "Ni", "Ni", "Ni", "Ni", "Ni", "Ni", "Ni", "Ni", "Ni", "Ni", "Ni", "Ni", "Ni", "Ni", "Ni", "Ni", "Ni", "Ni", "Ni", "Ni"], "positions_angstrom": [[2.884, 2.199, 5.5], [2.884, 7.201, 5.5], [2.884, 12.204, 5.5], [1.29, 0.629, 6.813], [1.29, 5.631, 6.813], [1.29, 10.633, 6.813], [0.893, 3.173, 6.856], [0.893, 8.175, 6.856], [0.893, 13.177, 6.856], [0.002, 4.584, 7.382], [0.002, 9.586, 7.382], [0.002, 14.588, 7.382], [2.368, 2.1, 7.082], [2.368, 7.102, 7.082], [2.368, 12.104, 7.082], [3.357, 3.596, 7.564], [3.357, 8.598, 7.564], [3.357, 13.6, 7.564], [3.769, 0.99, 7.54], [3.769, 5.992, 7.54], [3.769, 10.994, 7.54], [1.941, 2.004, 8.924], [1.941, 7.006, 8.924], [1.941, 12.009, 8.924], [0.547, 4.514, 9.027], [0.547, 9.516, 9.027], [0.547, 14.518, 9.027], [3.844, 2.928, 10.357], [3.844, 7.931, 10.357], [3.844, 12.933, 10.357], [3.358, 0.427, 10.357], [3.358, 5.43, 10.357], [3.358, 10.432, 10.357], [2.401, 1.911, 10.707], [2.401, 6.913, 10.707], [2.401, 11.916, 10.707], [0.0, 4.412, 10.707], [0.0, 9.414, 10.707], [0.0, 14.417, 10.707], [1.439, 3.378, 11.113], [1.438, 8.38, 11.115], [1.437, 13.382, 11.114], [0.97, 0.887, 11.114], [0.969, 5.89, 11.113], [0.969, 10.891, 11.115], [4.321, 4.316, 12.515], [4.324, 9.304, 12.516], [4.319, 14.321, 12.51], [2.965, 1.795, 12.42], [2.945, 6.804, 12.432], [2.956, 11.81, 12.416], [1.397, 0.273, 13.955], [1.393, 5.282, 13.964], [1.393, 10.287, 13.94], [0.938, 2.674, 13.848], [0.951, 7.7, 13.956], [0.922, 12.688, 13.886], [4.758, 4.181, 14.288], [4.746, 9.218, 14.292], [4.742, 14.206, 14.279], [2.411, 1.712, 14.06], [2.42, 6.711, 14.084], [2.399, 11.728, 14.052], [3.272, 3.145, 14.602], [3.297, 8.144, 14.617], [3.263, 13.166, 14.585], [3.731, 0.688, 14.646], [3.736, 5.67, 14.654], [3.716, 10.705, 14.62], [0.492, 3.98, 15.9], [0.423, 9.177, 15.933], [0.453, 14.054, 15.901], [0.687, 3.227, 17.892], [3.087, 3.21, 17.984], [2.128, 5.388, 17.98], [1.067, 7.48, 17.983], [4.509, 5.398, 17.994], [3.45, 7.501, 17.979], [2.472, 9.666, 17.993], [1.432, 11.797, 17.96], [4.867, 9.654, 17.904], [3.812, 11.798, 17.971], [2.784, 13.946, 18.002], [1.763, 1.099, 17.961], [5.184, 13.949, 17.898], [4.14, 1.095, 17.967], [0.493, 1.881, 19.908], [2.889, 1.857, 19.944], [1.84, 3.998, 19.924], [0.835, 6.153, 19.952], [4.246, 4.004, 19.934], [3.235, 6.15, 19.947], [2.205, 8.295, 19.944], [1.172, 10.438, 19.925], [4.607, 8.302, 19.928], [3.588, 10.439, 19.93], [2.553, 12.576, 19.945], [1.507, 14.723, 19.926], [4.958, 12.599, 19.912], [3.921, 14.728, 19.935], [0.279, 0.485, 21.913], [2.679, 0.485, 21.913], [1.65, 2.629, 21.913], [0.622, 4.773, 21.913], [4.051, 2.629, 21.913], [3.022, 4.773, 21.913], [1.993, 6.916, 21.913], [0.964, 9.06, 21.913], [4.394, 6.916, 21.913], [3.365, 9.06, 21.913], [2.336, 11.204, 21.913], [1.308, 13.348, 21.913], [4.737, 11.204, 21.913], [3.708, 13.348, 21.913], [0.507, 3.343, 23.914], [2.908, 3.343, 23.914], [1.879, 5.487, 23.914], [0.85, 7.631, 23.914], [4.28, 5.487, 23.914], [3.251, 7.631, 23.914], [2.222, 9.775, 23.914], [1.193, 11.919, 23.914], [4.623, 9.775, 23.914], [3.594, 11.919, 23.914], [2.565, 14.062, 23.914], [1.536, 1.2, 23.914], [4.966, 14.062, 23.914], [3.937, 1.2, 23.914]]}, "structure_relaxed_by_DFT": {"cell_angstrom": [[4.802, 0.0, 0.0], [0.0, 15.007, 0.0], [0.0, 0.0, 29.414]], "elements": ["F", "F", "F", "F", "F", "F", "F", "F", "F", "Al", "Al", "Al", "Al", "Al", "Al", "F", "F", "F", "F", "F", "F", "F", "F", "F", "F", "F", "F", "F", "F", "F", "F", "F", "F", "Al", "Al", "Al", "Al", "Al", "Al", "F", "F", "F", "F", "F", "F", "F", "F", "F", "F", "F", "F", "F", "F", "F", "F", "F", "F", "Al", "Al", "Al", "Al", "Al", "Al", "F", "F", "F", "F", "F", "F", "F", "F", "F", "Ni", "Ni", "Ni", "Ni", "Ni", "Ni", "Ni", "Ni", "Ni", "Ni", "Ni", "Ni", "Ni", "Ni", "Ni", "Ni", "Ni", "Ni", "Ni", "Ni", "Ni", "Ni", "Ni", "Ni", "Ni", "Ni", "Ni", "Ni", "Ni", "Ni", "Ni", "Ni", "Ni", "Ni", "Ni", "Ni", "Ni", "Ni", "Ni", "Ni", "Ni", "Ni", "Ni", "Ni", "Ni", "Ni", "Ni", "Ni", "Ni", "Ni", "Ni", "Ni", "Ni", "Ni", "Ni", "Ni"], "positions_angstrom": [[2.884, 2.199, 5.5], [2.884, 7.201, 5.5], [2.884, 12.204, 5.5], [1.29, 0.629, 6.813], [1.29, 5.631, 6.813], [1.29, 10.633, 6.813], [0.893, 3.173, 6.856], [0.893, 8.175, 6.856], [0.893, 13.177, 6.856], [0.002, 4.584, 7.382], [0.002, 9.586, 7.382], [0.002, 14.588, 7.382], [2.368, 2.1, 7.082], [2.368, 7.102, 7.082], [2.368, 12.104, 7.082], [3.357, 3.596, 7.564], [3.357, 8.598, 7.564], [3.357, 13.6, 7.564], [3.769, 0.99, 7.54], [3.769, 5.992, 7.54], [3.769, 10.994, 7.54], [1.941, 2.004, 8.924], [1.941, 7.006, 8.924], [1.941, 12.009, 8.924], [0.547, 4.514, 9.027], [0.547, 9.516, 9.027], [0.547, 14.518, 9.027], [3.844, 2.928, 10.357], [3.844, 7.931, 10.357], [3.844, 12.933, 10.357], [3.358, 0.427, 10.357], [3.358, 5.43, 10.357], [3.358, 10.432, 10.357], [2.401, 1.911, 10.707], [2.401, 6.913, 10.707], [2.401, 11.916, 10.707], [0.0, 4.412, 10.707], [0.0, 9.414, 10.707], [0.0, 14.417, 10.707], [1.445, 3.387, 11.064], [1.444, 8.389, 11.064], [1.442, 13.392, 11.064], [0.961, 0.896, 11.063], [0.96, 5.899, 11.06], [0.96, 10.901, 11.062], [4.34, 4.317, 12.47], [4.338, 9.304, 12.467], [4.326, 14.321, 12.463], [2.925, 1.801, 12.406], [2.902, 6.806, 12.421], [2.919, 11.818, 12.406], [1.393, 0.284, 13.86], [1.392, 5.295, 13.902], [1.394, 10.298, 13.85], [0.944, 2.696, 13.809], [0.957, 7.722, 13.898], [0.93, 12.708, 13.818], [4.773, 4.194, 14.259], [4.768, 9.229, 14.259], [4.761, 14.213, 14.247], [2.398, 1.718, 14.085], [2.409, 6.722, 14.116], [2.39, 11.738, 14.084], [3.291, 3.163, 14.528], [3.318, 8.166, 14.546], [3.282, 13.183, 14.533], [3.744, 0.686, 14.564], [3.753, 5.674, 14.575], [3.734, 10.705, 14.542], [0.506, 4.011, 15.86], [0.462, 9.2, 15.88], [0.506, 14.075, 15.842], [0.658, 3.258, 17.874], [3.056, 3.241, 17.959], [2.091, 5.419, 17.95], [1.028, 7.513, 17.951], [4.474, 5.432, 17.959], [3.407, 7.529, 17.94], [2.436, 9.7, 17.964], [1.395, 11.831, 17.943], [4.829, 9.686, 17.889], [3.772, 11.826, 17.938], [2.755, 13.976, 17.966], [1.734, 1.131, 17.936], [5.154, 13.982, 17.885], [4.113, 1.128, 17.946], [0.501, 1.885, 19.898], [2.898, 1.872, 19.939], [1.852, 4.011, 19.916], [0.839, 6.161, 19.936], [4.255, 4.014, 19.925], [3.242, 6.161, 19.935], [2.207, 8.307, 19.928], [1.177, 10.45, 19.924], [4.608, 8.307, 19.916], [3.591, 10.449, 19.917], [2.557, 12.593, 19.933], [1.518, 14.736, 19.92], [4.961, 12.599, 19.904], [3.927, 14.737, 19.924], [0.304, 0.478, 21.922], [2.705, 0.478, 21.922], [1.676, 2.622, 21.922], [0.647, 4.766, 21.922], [4.077, 2.622, 21.922], [3.048, 4.766, 21.922], [2.019, 6.909, 21.922], [0.99, 9.053, 21.922], [4.42, 6.909, 21.922], [3.391, 9.053, 21.922], [2.362, 11.197, 21.922], [1.333, 13.341, 21.922], [4.763, 11.197, 21.922], [3.734, 13.341, 21.922], [0.533, 3.336, 23.923], [2.934, 3.336, 23.923], [1.905, 5.48, 23.923], [0.876, 7.624, 23.923], [4.306, 5.48, 23.923], [3.277, 7.624, 23.923], [2.248, 9.768, 23.923], [1.219, 11.912, 23.923], [4.649, 9.768, 23.923], [3.62, 11.912, 23.923], [2.591, 14.055, 23.923], [1.562, 1.193, 23.923], [4.992, 14.055, 23.923], [3.963, 1.193, 23.923]]}, "run_times": ["search of a film's placings with PET-MAD (128 atoms): 118 s on 16 vCPUs (Intel Xeon).", "r²SCAN+rVV10 relaxation of a slab (128 atoms): 481 s on 60 vCPUs (Intel Xeon).", "r²SCAN+rVV10 relaxation of a slab, 4 runs (56 to 72 atoms): 68 to 320 s each on 16 vCPUs (AMD EPYC, Intel Xeon).", "r²SCAN+rVV10 levels of a slab (128 atoms): 216 s on 60 vCPUs (Intel Xeon)."]}